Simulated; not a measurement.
{"title": "Surface group's replacement, on α-cristobalite SiO₂(101) with 4.9 single silanols per nm²: CF₃COOH replaces a surface OH with O₂CCF₃, releasing H₂O", "sort": "surface group's replacement", "process": "Steps of this sort occur in a surface's treatment before or during atomic layer deposition. These molecules and this surface are one of many combinations that were calculated for comparison, and need not be a working process.", "equation": "OH* + CF₃COOH → O₂CCF₃* + H₂O", "notation": "A star marks what is bound to the surface.", "surface": "α-cristobalite SiO₂(101) with 4.9 single silanols per nm²", "molecules": ["CF₃COOH, trifluoroacetic acid", "H₂O, water"], "series": [{"series": "on several surfaces: CF₃COOH replaces a surface OH with O₂CCF₃, releasing H₂O", "what_changes": "the surface", "here": "α-cristobalite SiO₂(101) with 4.9 single silanols per nm²"}, {"series": "on α-cristobalite SiO₂(101) with 4.9 single silanols per nm²: HY replaces a surface OH with Y, releasing H₂O", "what_changes": "the molecule HY", "here": "CF₃COOH"}], "method": {"slab": "The slab was cut from the bulk crystal, with two sheets of tetrahedra. Its lowest layers are held at the bulk's places, and their cut bonds are capped with H. Its top was annealed with the learned potential PET-MAD-S 1.6, and r²SCAN+rVV10 then chose among several forms. The cell has r²SCAN+rVV10's own lattice constants. For this record DFT relaxed all but the 40 held atoms of the slab's 112 (Si₃₂H₁₆O₆₄), in a periodic cell of 12.86 by 12.86 Å at 99° (1.63 nm²) that is 25 Å high.", "dft": "Plane-wave PAW DFT in our DFT code, with a cutoff of 570 eV (around which the plane waves fade out), the Γ point alone, Gaussian smearing of 0.01 eV and a dipole correction. Each gas is one molecule in a box, at the same cutoff. Structures were converged on r²SCAN+rVV10's own forces, to 0.03 eV/Å unless a doubt says otherwise, by our optimiser, in which a learned potential only chooses the next point. Each energy is then a single point with a search for lower electronic states, magnetic ones included. The values in HSE06-D3(BJ), rev-vdW-DF2, RPBE and ωB97M-V are such single points on r²SCAN+rVV10's structures, and not those methods' own minima or saddles. RPBE has no dispersion term, so can put a state that dispersion binds, as it does a large adsorbed molecule, far too high.", "search": "Paths were searched with the potential PET-MAD (PET-MAD-S 1.6, learned from r²SCAN without spin), with D3(BJ) added. From 4 choices of reacting atoms it relaxed 224 poses with the bonds half made, tried to climb from 32 of them to saddles, and drove the bonds from 20 other starts, and found 30 paths, repeats included. The choices were of these sorts: in place of an OH bonded to one Si, with the molecule's hydrogen going straight to the OH; in place of an OH bonded to one Si, with the acid's other oxygen binding. A second learned potential made 164 further searches for saddles and relaxed 200 poses of the adsorbed gas. 7 of the lowest paths were then tried in DFT. The record gives one that runs downhill from the gas if there is one, and otherwise the lowest, preferring those without side reactions. Each saddle has a negative curvature in DFT, and was followed down on both sides. A lower path, or another reaction altogether, may exist. Any barrier between the gas and the path's start wasn't searched for in DFT.", "clusters": "A value “on a cluster” is the slab's in ωB97M-V, plus the named method's less ωB97M-V's on C2H5F3O6Si, which is cut from each structure around the reacting atoms, with H on its 3 cut bonds. A gas is its own cluster. Those runs are our DFT code's, all-electron and scalar-relativistic, with the functionals in x2c-TZVPPall with added diffuse functions, and with no counterpoise correction. CCSD(T) is on restricted Hartree–Fock orbitals, with a frozen core and frozen natural orbitals, in x2c-TZVPPall, and MP2 adds the step to x2c-QZVPPall with diffuse functions, without extrapolating. Whatever the cluster leaves out, such as most of a molecule's binding by dispersion, stays the hybrid's.", "zero_point_terms": "They are harmonic, from the vibrations of 14 atoms at and around the reacting bonds, with all the others held. Each is for r²SCAN+rVV10's own states, and needn't suit a method whose value is between others.", "warnings": "The optimiser's points go through the program's interface for dynamics, which can warn of a trajectory's energy whenever the search jumps to an unrelated structure. A real change of electronic state at a given structure shows against its single point, and is then listed as a doubt."}, "known_errors": ["This sort of step hasn't been checked against measurements. Where 17 of our saddles' energies from the gas were set against experiments, mostly for small molecules on silicon and metals, r²SCAN+rVV10 was off by 0.38 eV on average (70% of their mean size), and too low in 16. On the same structures the error was 0.30 eV (55%) in rev-vdW-DF2, 0.28 eV (51%) in RPBE.", "In 97 random steps of this kind, searched with one potential, a second search with twice the tries found a path more than 0.1 eV lower, or one with no barrier, in 16, where barriers averaged 0.9 eV. Three slower ones hadn't ended, and neither search can find a mechanism that wasn't among its routes.", "On our structures, mostly of non-metals, VASP's single points repeated 133 of r²SCAN+rVV10's barriers to 0.008 eV on average (1% of their mean size), and 159 reaction energies to 0.012 eV (1%). A finer k-mesh moved such values by under 0.01 eV on average (under 1%), and by 0.17 eV at most.", "Energies are electronic ones, extrapolated to no smearing, with no zero-point, thermal or entropy terms and no spin–orbit coupling. They hold for this slab and coverage, and the slab's size wasn't varied for this case."], "doubts": ["Some of these results are doubtful; see the notes after them."], "reacting_bonds": {"site_and_mechanism": "in place of an OH bonded to one Si, with the acid's other oxygen binding", "bonds_to_form": ["H120–O105", "Si81–O115"], "bonds_to_break": ["O113–H120", "Si81–O105"]}, "outcome": "One saddle was found on the path.", "values": [{"quantity": "barrier, for a later part of the step", "definition": "The energy of the saddle less that of the adsorbed complex. The path itself starts 0.93 eV above the latter, and no barrier between those two was calculated.", "eV": {"r²SCAN+rVV10": 1.06, "CCSD(T) on a cluster": 1.08, "HSE06-D3(BJ)": 1.09, "rev-vdW-DF2": 1.12, "RPBE": 1.26, "ωB97M-V": 1.02}, "agreement": "The slab's 4 methods with dispersion span 0.10 eV, or 9% of r²SCAN+rVV10's value.", "zero_point_term_to_add_eV": {"r²SCAN+rVV10": 0.0}}, {"quantity": "saddle's energy from the gas, for a later part of the step", "definition": "The energy of the saddle less that of the reactants apart. It's negative where the saddle lies below the gas's level.", "eV": {"r²SCAN+rVV10": 0.14, "CCSD(T) on a cluster": 0.24, "HSE06-D3(BJ)": 0.23, "rev-vdW-DF2": 0.3, "RPBE": 1.07, "ωB97M-V": 0.17}, "agreement": "The slab's 4 methods with dispersion agree on the sign, and span 0.16 eV, or 114% of r²SCAN+rVV10's value. RPBE, without dispersion, has the same sign as r²SCAN+rVV10.", "zero_point_term_to_add_eV": {"r²SCAN+rVV10": 0.04}}, {"quantity": "reverse barrier, for a part of the step", "definition": "The energy of the saddle less that of the path's end.", "eV": {"r²SCAN+rVV10": 0.64, "CCSD(T) on a cluster": 0.7, "HSE06-D3(BJ)": 0.66, "rev-vdW-DF2": 0.65, "RPBE": 0.83, "ωB97M-V": 0.63}, "agreement": "The slab's 4 methods with dispersion span 0.03 eV, or 5% of r²SCAN+rVV10's value.", "zero_point_term_to_add_eV": {"r²SCAN+rVV10": 0.01}}, {"quantity": "adsorption energy", "definition": "The energy of the adsorbed complex less that of the reactants apart. It's negative where the gas binds, before it reacts. Only places near the reacting sites were searched.", "eV": {"r²SCAN+rVV10": -0.92, "CCSD(T) on a cluster": -0.85, "HSE06-D3(BJ)": -0.86, "rev-vdW-DF2": -0.82, "RPBE": -0.19, "ωB97M-V": -0.85}, "agreement": "The slab's 4 methods with dispersion agree on the sign, and span 0.10 eV, or 11% of r²SCAN+rVV10's value. RPBE, without dispersion, has the same sign as r²SCAN+rVV10.", "zero_point_term_to_add_eV": {"r²SCAN+rVV10": 0.04}}, {"quantity": "reaction energy", "definition": "The energy of the products apart less that of the reactants apart. It's negative where the step releases energy. The surface after was relaxed from this path's end, and may not be in its lowest form.", "eV": {"r²SCAN+rVV10": 0.09, "CCSD(T) on a cluster": 0.06, "HSE06-D3(BJ)": 0.05, "rev-vdW-DF2": 0.13, "RPBE": 0.28, "ωB97M-V": 0.08}, "agreement": "The slab's 4 methods with dispersion agree on the sign, and span 0.08 eV. RPBE, without dispersion, has the same sign as r²SCAN+rVV10.", "zero_point_term_to_add_eV": {"r²SCAN+rVV10": -0.08}}, {"quantity": "reaction energy to the lowest product found", "definition": "The same equation's energy, to the lowest product of a separate search over sites and conformers, which a learned potential proposed and DFT relaxed. No path to that product was calculated. This case's series take this value. Its route or site, before it relaxed: in place of an OH bonded to one Si, with the molecule's hydrogen going straight to the OH. In it Si81 is bonded to O78, O85, O57 and O113; O113 is bonded to C114 and Si81.", "eV": {"r²SCAN+rVV10": 0.01, "HSE06-D3(BJ)": 0.0, "rev-vdW-DF2": 0.06, "RPBE": 0.24, "ωB97M-V": -0.01}, "agreement": "The slab's 4 methods with dispersion lie on both sides of zero, and span 0.07 eV."}, {"quantity": "reaction energy before anything leaves", "definition": "The energy of the path's end less that of the reactants apart.", "eV": {"r²SCAN+rVV10": -0.5, "CCSD(T) on a cluster": -0.46, "HSE06-D3(BJ)": -0.43, "rev-vdW-DF2": -0.35, "RPBE": 0.24, "ωB97M-V": -0.45}, "agreement": "The slab's 4 methods with dispersion agree on the sign, and span 0.15 eV, or 30% of r²SCAN+rVV10's value. RPBE, without dispersion, has the opposite sign to r²SCAN+rVV10.", "zero_point_term_to_add_eV": {"r²SCAN+rVV10": 0.03}}, {"quantity": "desorption energy of what leaves", "definition": "The energy of the products apart less that of the path's end. It includes the surface's relaxation afterwards, and no barrier to it was searched for.", "eV": {"r²SCAN+rVV10": 0.59, "CCSD(T) on a cluster": 0.52, "HSE06-D3(BJ)": 0.48, "rev-vdW-DF2": 0.48, "RPBE": 0.04, "ωB97M-V": 0.53}, "agreement": "The slab's 4 methods with dispersion agree on the sign, and span 0.11 eV, or 19% of r²SCAN+rVV10's value. RPBE, without dispersion, has the same sign as r²SCAN+rVV10.", "zero_point_term_to_add_eV": {"r²SCAN+rVV10": -0.11}}], "notes": ["No rate is given, since the barrier or the vibrations that were calculated don't support one."], "states": {"about": "All of these are r²SCAN+rVV10's, unless a key names another method. An atom's number is its place in the cell, and a bonded neighbour is any atom within about 1.3 times the sum of the covalent radii, which at a saddle can be a mere contact. Energies count from the surface before the step, with any arriving gas far away. An imaginary wavenumber is from DFT's curvature along a direction that the optimiser's model gave, so its size is a lower limit. Stiff vibrations are the harmonic ones above 1300 cm⁻¹, of the atoms around the reacting bonds alone. A slab's gap and edges are those of the whole thin slab at its k-points, surface states and underside included, so they aren't the material's own. Where a molecule has no bound empty level, its LUMO is a state of its box. The dipole is the whole cell's, and is positive where its positive end is on top.", "in_order": [{"state": "the surface before the step", "is": "a minimum", "lengths_Å": {"Si81–O105": 1.63}, "stiff_vibrations_per_cm": [3800], "bonded_neighbours_Å": {"Si81": "O85 1.62, O78 1.62, O57 1.62, O105 1.63", "O105": "H109 0.96, Si81 1.63"}, "bader_charges_e": {"Si81": 3.35, "O105": -1.45}, "gap_eV": {"r²SCAN+rVV10": 6.72, "HSE06-D3(BJ)": 7.77}, "band_edges_from_the_vacuum_eV": {"r²SCAN+rVV10": {"highest_filled": -8.31, "lowest_empty": -1.59}, "HSE06-D3(BJ)": {"highest_filled": -9.17, "lowest_empty": -1.4}}, "dipole_e_Å": -0.08}, {"state": "the arriving gas", "is": "a molecule of C₂HO₂F₃", "lengths_Å": {"O113–H120": 0.97}, "stiff_vibrations_per_cm": [1405, 1850, 3725], "bonded_neighbours_Å": {"O113": "H120 0.97, C114 1.34", "O115": "C114 1.19", "H120": "O113 0.97"}, "bader_charges_e": {"O113": -1.14, "O115": -1.18, "H120": 0.61}, "homo_lumo_gap_eV": {"r²SCAN+rVV10": 5.75, "HSE06-D3(BJ)": 7.22}}, {"state": "the adsorbed complex", "is": "a minimum off the path, the lowest that was found with the gas whole, which may lie at another site", "energy_eV": -0.92, "lengths_Å": {"O113–H120": 1.01, "H120–O98": 1.59, "O115–H104": 1.8}, "stiff_vibrations_per_cm": [1315, 1492, 1757, 2932, 3789], "bonded_neighbours_Å": {"O98": "H102 0.97, Si74 1.65", "H104": "O100 0.97", "O113": "H120 1.01, C114 1.30", "O115": "C114 1.22", "H120": "O113 1.01"}, "bader_charges_e": {"O98": -1.46, "H104": 0.65, "O113": -1.2, "O115": -1.23, "H120": 0.67, "sum over the atoms from the gas": -0.03}, "gap_eV": {"r²SCAN+rVV10": 5.61, "HSE06-D3(BJ)": 7.01}, "dipole_e_Å": -0.11}, {"state": "the path's start", "is": "a minimum", "energy_eV": 0.01, "lengths_Å": {"H120–O105": 1.0, "Si81–O115": 1.83, "O113–H120": 2.52, "Si81–O105": 1.87}}, {"state": "the saddle", "is": "a saddle", "energy_eV": 0.14, "lengths_Å": {"H120–O105": 0.97, "Si81–O115": 1.71, "O113–H120": 2.64, "Si81–O105": 2.27}, "angles_deg": {"O113–H120–O105": 104, "Si81–O105–H120": 125, "O105–Si81–O115": 75}, "imaginary_wavenumber_per_cm": 72, "stiff_vibrations_per_cm": [1401, 1629, 1773, 3555, 3654], "bonded_neighbours_Å": {"Si81": "O78 1.61, O57 1.62, O85 1.63, O115 1.71, O105 2.27", "O105": "H120 0.97, H109 0.97, Si81 2.27", "O113": "C114 1.21", "O115": "C114 1.30, Si81 1.71", "H120": "O105 0.97"}, "bader_charges_e": {"Si81": 3.36, "O105": -1.27, "O113": -1.22, "O115": -1.38, "H120": 0.63}, "gap_eV": {"r²SCAN+rVV10": 5.6, "HSE06-D3(BJ)": 7.05}, "dipole_e_Å": -0.22}, {"state": "the path's end", "is": "a minimum", "energy_eV": -0.5, "lengths_Å": {"H120–O105": 0.96, "Si81–O115": 1.66, "O113–H120": 3.06, "Si81–O105": 4.19}, "stiff_vibrations_per_cm": [1380, 1644, 1756, 3664, 3813], "bonded_neighbours_Å": {"Si81": "O85 1.60, O78 1.60, O57 1.61, O115 1.66", "O105": "H120 0.96, H109 0.97", "O113": "C114 1.21", "O115": "C114 1.32, Si81 1.66", "H120": "O105 0.96"}, "bader_charges_e": {"Si81": 3.36, "O105": -1.19, "O113": -1.24, "O115": -1.41, "H120": 0.59}, "gap_eV": {"r²SCAN+rVV10": 5.28, "HSE06-D3(BJ)": 6.72}, "dipole_e_Å": -0.46}, {"state": "the surface after the step", "is": "a minimum", "lengths_Å": {"Si81–O115": 1.68}, "stiff_vibrations_per_cm": [1391, 1778], "bonded_neighbours_Å": {"Si81": "O85 1.60, O57 1.60, O78 1.60, O115 1.68", "O113": "C114 1.21", "O115": "C114 1.31, Si81 1.68"}, "bader_charges_e": {"Si81": 3.36, "O113": -1.22, "O115": -1.4}, "gap_eV": {"r²SCAN+rVV10": 5.4, "HSE06-D3(BJ)": 6.78}, "band_edges_from_the_vacuum_eV": {"r²SCAN+rVV10": {"highest_filled": -8.33, "lowest_empty": -2.93}, "HSE06-D3(BJ)": {"highest_filled": -9.25, "lowest_empty": -2.46}}, "dipole_e_Å": -0.2}, {"state": "the leaving gas", "is": "a molecule of H₂O", "lengths_Å": {"H120–O105": 0.96}, "stiff_vibrations_per_cm": [1642, 3811, 3912], "bonded_neighbours_Å": {"O105": "H120 0.96, H109 0.96", "H120": "O105 0.96"}, "bader_charges_e": {"O105": -1.14, "H120": 0.57}, "homo_lumo_gap_eV": {"r²SCAN+rVV10": 7.22, "HSE06-D3(BJ)": 7.97}}]}, "structures": {"about": "Positions in Å of the reacting groups and the atoms that hold them, with the vacuum along +z. The slab is periodic in its plane, so two bonded atoms may be printed a cell apart. The minima and saddles are r²SCAN+rVV10's.", "the path's start": "O57 5.25 11.05 11.78; O78 3.76 13.04 12.38; Si81 5.04 12.24 12.96; O85 6.49 12.97 12.75; O105 4.36 10.87 14.05; H109 4.56 9.93 13.80; O113 2.82 13.22 15.11; C114 3.99 13.58 15.19; O115 5.01 13.14 14.55; C116 4.37 14.72 16.16; F117 3.29 15.25 16.73; F118 5.18 14.26 17.13; F119 5.02 15.69 15.50; H120 3.38 10.94 14.18", "the saddle": "O57 5.45 11.17 11.88; O78 3.75 13.09 12.46; Si81 5.09 12.34 12.94; O85 6.34 13.38 12.79; O105 3.80 10.63 13.70; H109 4.15 9.74 13.86; O113 3.23 13.09 15.36; C114 4.35 12.67 15.54; O115 5.25 12.38 14.65; C116 4.88 12.38 16.96; F117 4.00 12.76 17.88; F118 5.09 11.06 17.09; F119 6.03 13.02 17.18; H120 2.97 10.74 14.18", "the path's end": "O57 5.30 11.13 11.74; O78 3.80 13.18 12.38; Si81 5.12 12.36 12.76; O85 6.40 13.32 12.83; O105 3.25 9.67 15.37; H109 3.81 9.05 14.86; O113 3.05 12.61 15.14; C114 4.10 12.03 15.26; O115 4.97 11.76 14.30; C116 4.69 11.71 16.65; F117 3.74 11.54 17.55; F118 5.50 10.66 16.64; F119 5.43 12.79 17.00; H120 2.38 9.63 14.96"}, "notes_on_the_results": {"doubts": ["The path's start lies 0.93 eV above the adsorbed complex. No path up to it was converged, so a higher saddle may lie there. Or a much easier way may start from that complex.", "At the path's start O113–H120 parted already. No saddle was located for that, and one may lie higher."]}, "run_times": ["search for the step's paths with the learned potential PET-MAD and D3(BJ) (120 atoms): 5,698 s on 16 vCPUs (AMD EPYC).", "first guesses at the step's saddles with the learned potential PET-MAD and D3(BJ) (120 atoms): 235 s on 16 vCPUs (Intel Xeon).", "searches for saddles and their ends with a learned potential, and not DFT, 3 runs (120 atoms): 51 to 299 s each on one shared H100.", "turning groups about their bonds, with no energies: 2 s on 4 vCPUs (AMD EPYC).", "relaxations with a learned potential, and not DFT, 2 runs (117 to 120 atoms): 17 to 43 s each on one shared H100.", "checks of the proposed structures with the learned potential PET-MAD and D3(BJ), 2 runs (120 atoms): 37 to 534 s each on 8 vCPUs (AMD EPYC).", "r²SCAN+rVV10 relaxation in our DFT code, with the learned potential PET-MAD choosing the steps, 10 runs (112 to 120 atoms): 35 to 170 s each on 16 vCPUs (AMD EPYC, Intel Xeon).", "r²SCAN+rVV10 single point in our DFT code, with a search for lower electronic states, 13 runs (112 to 120 atoms): 46 to 196 s each on 16 vCPUs (AMD EPYC, Intel Xeon).", "r²SCAN+rVV10 relaxation of a molecule in our DFT code, with the learned potential PET-MAD choosing the steps, 2 runs (3 to 8 atoms): 20 to 41 s each on 8 vCPUs (AMD EPYC).", "r²SCAN+rVV10 single point of a molecule in our DFT code, with a search for lower electronic states, 2 runs (3 to 8 atoms): 23 to 31 s each on 8 vCPUs (AMD EPYC).", "r²SCAN+rVV10 search for saddles and their ends in our DFT code, with the learned potential PET-MAD choosing the steps, 2 runs (120 atoms): 535 to 1,717 s each on 16 vCPUs (AMD EPYC, Intel Xeon).", "search for the lowest product with the learned potential PET-MAD and D3(BJ) (120 atoms): 738 s on 16 vCPUs (AMD EPYC).", "rev-vdW-DF2 single point in our DFT code, with a search for lower electronic states, 2 runs (112 to 117 atoms): 31 to 83 s each on 16 vCPUs (AMD EPYC, Intel Xeon).", "RPBE single point in our DFT code, with a search for lower electronic states, 2 runs (112 to 117 atoms): 26 s each on 16 vCPUs (AMD EPYC).", "HSE06-D3(BJ) single point in our DFT code, with a search for lower electronic states, 2 runs (112 to 117 atoms): 14 s each on one H200.", "ωB97M-V single point in our DFT code, with a search for lower electronic states, 2 runs (112 to 117 atoms): 32 to 39 s each on one H200.", "rev-vdW-DF2 single point of a molecule in our DFT code, with a search for lower electronic states, 2 runs (3 to 8 atoms): 12 to 19 s each on 8 vCPUs (AMD EPYC).", "RPBE single point of a molecule in our DFT code, with a search for lower electronic states, 2 runs (3 to 8 atoms): 6 to 16 s each on 8 vCPUs (AMD EPYC).", "HSE06-D3(BJ) single point of a molecule in our DFT code, with a search for lower electronic states, 2 runs (3 to 8 atoms): 19 to 36 s each on 8 vCPUs (AMD EPYC).", "ωB97M-V single point of a molecule in our DFT code, with a search for lower electronic states, 2 runs (3 to 8 atoms): 52 to 100 s each on 8 vCPUs (AMD EPYC).", "rev-vdW-DF2 single points on 4 structures in our DFT code, with a search for lower electronic states (120 atoms): 269 s on 16 vCPUs (AMD EPYC).", "RPBE single points on 4 structures in our DFT code, with a search for lower electronic states (120 atoms): 153 s on 16 vCPUs (AMD EPYC).", "HSE06-D3(BJ) single points on 4 structures in our DFT code, with a search for lower electronic states (120 atoms): 53 s on one H200.", "ωB97M-V single points on 4 structures in our DFT code, with a search for lower electronic states (120 atoms): 144 s on one H200.", "r²SCAN+rVV10 force constants by finite differences in our DFT code, 5 runs (112 to 120 atoms): 355 to 1,185 s each on 16 vCPUs (AMD EPYC, Intel Xeon).", "r²SCAN+rVV10 force constants by finite differences in our DFT code, 2 runs (3 to 8 atoms): 40 to 148 s each on 8 vCPUs (AMD EPYC).", "single points of a molecule or a capped cluster in HSE06-D3(BJ), ωB97M-V, r²SCAN+rVV10, in a triple-zeta basis, in our DFT code, 7 runs (3 to 17 atoms): 6 to 23 s each on 8 vCPUs (AMD EPYC).", "CCSD(T) of a molecule or a capped cluster in a triple-zeta basis, with MP2 in a quadruple-zeta one, in our DFT code, 2 runs (3 to 9 atoms): 8 to 39 s each on 8 vCPUs (Intel Xeon).", "CCSD(T) of a molecule or a capped cluster in a triple-zeta basis, with MP2 in a quadruple-zeta one, in our DFT code (8 atoms): 33 s on 16 vCPUs (Intel Xeon).", "CCSD(T) of a molecule or a capped cluster in a triple-zeta basis, with MP2 in a quadruple-zeta one, in our DFT code, 4 runs (14 to 17 atoms): 41 to 65 s each on 32 vCPUs (AMD EPYC, Intel Xeon)."]}